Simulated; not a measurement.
{"series": "Permittivity and gap: perovskite LaScO₃, as a (hkl) film at −2% biaxial strain", "what_changes": "the film's plane", "about": "These values are gathered from the members' own records, and the series may have further members that aren't given here. A pair of members is compared in the methods that have both. The methods disagree on it if two put it in opposite orders, each by more than any stated margin, and it's otherwise too close to tell if one is within that margin. Signs are counted likewise. A percentage is null where the mean size is within the margin. Agreement between methods doesn't show that they're right.", "quantities": [{"quantity": "1000 over the static permittivity normal to the film", "methods_and_checks": ["DFT in VASP at 0 K, in small ordered cells, from structures that the learned potential PET-MAD proposed. Each functional has its own relaxations. A ferroelectric cell's permittivity is that of one frozen domain. So a dopant or strain that makes it more polar can lower it here, and yet raise it at room temperature, by bringing the Curie point nearer. No such permittivity has a check against measurements. Of the checks against measurements that bear on such cells, r²SCAN+rVV10 passed 2 and missed 1, as the members' records say."], "members": [{"member": "(001)", "r²SCAN+rVV10": 31.2, "PBEsol": 29.3, "LDA": 31.1}, {"member": "(110)", "r²SCAN+rVV10": 36.5, "PBEsol": 34.9, "LDA": 37.0}, {"member": "(111)", "r²SCAN+rVV10": 35.4, "PBEsol": 33.9, "LDA": 35.8}], "agreement": {"margin": 0.5, "all methods": {"on_each_member's_sign": {"agree": 3, "disagree": 0}, "on_each_pair's_order": {"agree": 3, "disagree": 0}}, "PBEsol against r²SCAN+rVV10": {"on_each_member's_sign": {"agree": 3, "disagree": 0}, "on_each_pair's_order": {"agree": 3, "disagree": 0}, "mean_difference": -1.67, "mean_absolute_difference_as_percent_of_the_mean_size": 4.8, "mean_absolute_difference_in_changes_between_members_as_percent_of_their_mean_size": 7.5}, "LDA against r²SCAN+rVV10": {"on_each_member's_sign": {"agree": 3, "disagree": 0}, "on_each_pair's_order": {"agree": 3, "disagree": 0}, "mean_difference": 0.267, "mean_absolute_difference_as_percent_of_the_mean_size": 1.0, "mean_absolute_difference_in_changes_between_members_as_percent_of_their_mean_size": 11.3}}}, {"quantity": "1000 over the mean static permittivity", "methods_and_checks": ["DFT in VASP at 0 K, in small ordered cells, from structures that the learned potential PET-MAD proposed. Each functional has its own relaxations. A ferroelectric cell's permittivity is that of one frozen domain. So a dopant or strain that makes it more polar can lower it here, and yet raise it at room temperature, by bringing the Curie point nearer. No such permittivity has a check against measurements. Of the checks against measurements that bear on such cells, r²SCAN+rVV10 passed 2 and missed 1, as the members' records say."], "members": [{"member": "(001)", "r²SCAN+rVV10": 35.9, "PBEsol": 33.8, "LDA": 35.5}, {"member": "(110)", "r²SCAN+rVV10": 37.0, "PBEsol": 34.5, "LDA": 36.6}, {"member": "(111)", "r²SCAN+rVV10": 36.7, "PBEsol": 34.7, "LDA": 36.5}], "agreement": {"margin": 0.5, "all methods": {"on_each_member's_sign": {"agree": 3, "disagree": 0}, "on_each_pair's_order": {"agree": 2, "disagree": 0, "too_close_to_tell": 1}}, "PBEsol against r²SCAN+rVV10": {"on_each_member's_sign": {"agree": 3, "disagree": 0}, "on_each_pair's_order": {"agree": 2, "disagree": 0, "too_close_to_tell": 1}, "mean_difference": -2.2, "mean_absolute_difference_as_percent_of_the_mean_size": 6.0, "mean_absolute_difference_in_changes_between_members_as_percent_of_their_mean_size": 45.5}, "LDA against r²SCAN+rVV10": {"on_each_member's_sign": {"agree": 3, "disagree": 0}, "on_each_pair's_order": {"agree": 2, "disagree": 0, "too_close_to_tell": 1}, "mean_difference": -0.333, "mean_absolute_difference_as_percent_of_the_mean_size": 0.9, "mean_absolute_difference_in_changes_between_members_as_percent_of_their_mean_size": 18.2}}}, {"quantity": "the permittivity between fields of ±1 MV/cm normal to the film", "methods_and_checks": ["DFT in VASP at 0 K, in small ordered cells, from structures that the learned potential PET-MAD proposed. Each functional has its own relaxations. For such cells it has no check against measurements."], "members": [{"member": "(001)", "r²SCAN+rVV10": 32.0, "PBEsol": 34.2, "LDA": 32.3}, {"member": "(110)", "r²SCAN+rVV10": 27.3, "PBEsol": 28.7, "LDA": 27.2}, {"member": "(111)", "r²SCAN+rVV10": 28.0, "PBEsol": 29.8, "LDA": 28.0}], "agreement": {"margin": 1.0, "all methods": {"on_each_member's_sign": {"agree": 3, "disagree": 0}, "on_each_pair's_order": {"agree": 2, "disagree": 0, "too_close_to_tell": 1}}, "PBEsol against r²SCAN+rVV10": {"on_each_member's_sign": {"agree": 3, "disagree": 0}, "on_each_pair's_order": {"agree": 2, "disagree": 0, "too_close_to_tell": 1}, "mean_difference": 1.8, "mean_absolute_difference_as_percent_of_the_mean_size": 6.2, "mean_absolute_difference_in_changes_between_members_as_percent_of_their_mean_size": 17.0}, "LDA against r²SCAN+rVV10": {"on_each_member's_sign": {"agree": 3, "disagree": 0}, "on_each_pair's_order": {"agree": 2, "disagree": 0, "too_close_to_tell": 1}, "mean_difference": 0.0667, "mean_absolute_difference_as_percent_of_the_mean_size": 0.5, "mean_absolute_difference_in_changes_between_members_as_percent_of_their_mean_size": 8.5}}}, {"quantity": "the gap, in eV", "methods_and_checks": ["DFT in VASP at 0 K, in small ordered cells, from structures that the learned potential PET-MAD proposed. Each functional has its own relaxations, but for the hybrids and any G₀W₀, which are on the r²SCAN+rVV10 structures. Of the checks against measurements that bear on such cells, HSE06 passed 1 and missed none, as the members' records say."], "members": [{"member": "(001)", "r²SCAN+rVV10": 4.51, "PBEsol": 3.92, "LDA": 3.89, "HSE06": 5.87, "dielectric-dependent hybrid": 6.05}, {"member": "(110)", "r²SCAN+rVV10": 4.49, "PBEsol": 3.89, "LDA": 3.86, "HSE06": 5.86, "dielectric-dependent hybrid": 6.05}, {"member": "(111)", "r²SCAN+rVV10": 4.49, "PBEsol": 3.9, "LDA": 3.86, "HSE06": 5.85, "dielectric-dependent hybrid": 6.03}], "agreement": {"margin": 0.02, "all methods": {"on_each_member's_sign": {"agree": 3, "disagree": 0}, "on_each_pair's_order": {"agree": 0, "disagree": 0, "too_close_to_tell": 3}}, "PBEsol against r²SCAN+rVV10": {"on_each_member's_sign": {"agree": 3, "disagree": 0}, "on_each_pair's_order": {"agree": 0, "disagree": 0, "too_close_to_tell": 3}, "mean_difference": -0.593, "mean_absolute_difference_as_percent_of_the_mean_size": 13.2, "mean_absolute_difference_in_changes_between_members_as_percent_of_their_mean_size": null}, "LDA against r²SCAN+rVV10": {"on_each_member's_sign": {"agree": 3, "disagree": 0}, "on_each_pair's_order": {"agree": 0, "disagree": 0, "too_close_to_tell": 3}, "mean_difference": -0.627, "mean_absolute_difference_as_percent_of_the_mean_size": 13.9, "mean_absolute_difference_in_changes_between_members_as_percent_of_their_mean_size": null}, "HSE06 against r²SCAN+rVV10": {"on_each_member's_sign": {"agree": 3, "disagree": 0}, "on_each_pair's_order": {"agree": 0, "disagree": 0, "too_close_to_tell": 3}, "mean_difference": 1.36, "mean_absolute_difference_as_percent_of_the_mean_size": 30.3, "mean_absolute_difference_in_changes_between_members_as_percent_of_their_mean_size": null}, "dielectric-dependent hybrid against r²SCAN+rVV10": {"on_each_member's_sign": {"agree": 3, "disagree": 0}, "on_each_pair's_order": {"agree": 0, "disagree": 0, "too_close_to_tell": 3}, "mean_difference": 1.55, "mean_absolute_difference_as_percent_of_the_mean_size": 34.4, "mean_absolute_difference_in_changes_between_members_as_percent_of_their_mean_size": null}}}]}